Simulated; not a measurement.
{"formula": "Cu3MnO6", "space_group": "Cmmm", "property": "magnetic ground state among collinear orders", "method": {"name": "r²SCAN+U (U = 3 eV on Cu and 1.7 eV on Mn)", "program": "dft", "known_error": "On oxides and halides with a U in our tests, it told rightly whether a magnet has a net moment or is an antiferromagnet in 158 of 184, missed measured ordered moments by 0.3 μB on average, and gave an order to 10 of 11 that really have none. Its competing phases and elements may have used any of our builds. Put on one zero, their energies agreed within 0.13 meV per atom in nine of ten, but about one magnetic run in fifty ended in another state."}, "notes": ["The moments are spins alone, and a site's is that within a sphere whose radius is about 0.4 of its atom's shortest bond.", "A label such as Cu2 counts that element's sites, in the structure's order.", "The polarisation is averaged over about 0.1 eV.", "Moments that are too large can reverse the polarisation's sign, as they do in iron."], "caution": "Some of these results are doubtful; see the notes after them.", "structure": {"cell": {"a": 6.947, "b": 9.611, "c": 2.968}, "sites": [["Cu", "2a", 0, 0, 0], ["Cu", "4f", 0.25, 0.25, 0.5], ["Mn", "2b", 0.5, 0, 0], ["O", "4j", 0, 0.3665, 0.5], ["O", "8p", 0.1917, 0.1267, 0]], "relaxed_in": "r²SCAN+U (U = 3 eV on Cu and 1.7 eV on Mn)", "starting_structure": "a calculated one from the Alexandria database"}, "values": {"magnetic_order": "ferrimagnetic", "kind_of_order_is_decided_in_this_method": false, "net_moment_μB_per_formula_unit": 0.1, "magnetisation_T": 0.012, "site_moments_μB": {"Cu2": -0.91, "Mn": 3.39, "O1": -0.36, "O2": -0.29}, "spin_polarisation_at_fermi_level_percent": 30, "list_of_orders": [{"order": "the ground state's order (spins opposed in none of the Cu2–Cu2 pairs at 2.99 Å, all of the Cu2–Mn pairs at 3.31 Å and none of the Cu2–Cu2 pairs at 4.77 Å)", "energy_meV_per_magnetic_atom": -124}, {"order": "spins opposed in all of the Cu2–Cu2 pairs at 2.99 Å, half of the Cu2–Mn pairs at 3.31 Å and all of the Cu2–Cu2 pairs at 4.77 Å", "energy_meV_per_magnetic_atom": -88}, {"order": "spins opposed in none of the Cu2–Cu2 pairs at 2.99 Å, half of the Cu2–Mn pairs at 3.31 Å and all of the Cu2–Cu2 pairs at 4.77 Å", "energy_meV_per_magnetic_atom": -72}, {"order": "parallel spins", "energy_meV_per_magnetic_atom": 0}]}, "ground_state": {"method": "r²SCAN+U", "program": "dft", "energy_above_hull_meV_per_atom": 162}, "notes_on_the_results": {"notes": ["By their coarse meshes of k-points, the list's energies can be several meV off.", "Spins are parallel out to 2.97 Å, and opposed in all of the Cu2–Mn pairs at 3.32 Å and in none of the Cu2–Cu2 pairs at 3.47 Å.", "This is the lowest state found from 11 collinear starts. The list's distances and energies, per magnetic atom, are from rougher runs with fewer k-points, on the structure relaxed from parallel spins. With the two compared states relaxed and with the full k-points, this state lies 132 meV per magnetic atom below parallel spins. The list leaves out further states, from −71 up. The atoms that count as magnetic here are 2/3 of the Cu and all of the Mn.", "The electrons with a U may settle in several states, and this is the lowest that a search found in this cell.", "It isn't a half-metal: the minority spin has a gap of 0.51 eV, but the Fermi level lies 0.10 eV below it.", "The crystal comes out as a metal with its U, which suits insulators: a U favours moments, and an order of charges or orbitals that would open a gap can be missed."]}}